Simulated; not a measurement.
{"series": "Ions by the loss of Br from SiClₙBr, in the gas", "what_changes": "the number of Cl ligands, n", "about": "These values are gathered from the members' own records, and the series may have further members that aren't given here. A pair of members is compared in the methods that have both. The methods disagree on it if two put it in opposite orders, each by more than any stated margin, and it's otherwise too close to tell if one is within that margin. Signs are counted likewise. A percentage is null where the mean size is within the margin. Agreement between methods doesn't show that they're right.", "quantities": [{"quantity": "the threshold at 0 K of dissociative attachment, with the electron on what is lost, in eV", "methods_and_checks": ["A threshold is the least energy that an electron has to bring for the parts at rest, with no barrier or resonance calculated, and a negative one means that the step gives out energy. Single points in PySCF, in a triple-zeta basis with diffuse functions (quadruple zeta for CCSD(T)), on ωB97X-D3(BJ) structures, with a shared spin–orbit shift and, unless the value is vertical, zero-point energy. A member may never have been made. Each ion has the lowest form that any start reached. Other isomers weren't searched for, and may lie lower. Thresholds of attachment aren't checked against measurements."], "members": [{"member": "e⁻ + SiBr → Si + Br⁻", "ωB97M-V": 0.5, "PBE0-D3(BJ)": 0.54, "r²SCAN-D4": 0.52, "B2GP-PLYP-D3(BJ)": 0.47, "CCSD(T)": 0.41}, {"member": "e⁻ + SiClBr → SiCl + Br⁻", "ωB97M-V": 0.52, "PBE0-D3(BJ)": 0.47, "r²SCAN-D4": 0.45, "B2GP-PLYP-D3(BJ)": 0.46, "CCSD(T)": 0.42}, {"member": "e⁻ + SiCl2Br → SiCl2 + Br⁻", "ωB97M-V": -1.29, "PBE0-D3(BJ)": -0.93, "r²SCAN-D4": -0.85, "B2GP-PLYP-D3(BJ)": -1.07, "CCSD(T)": -1.2}, {"member": "e⁻ + SiCl3Br → SiCl3 + Br⁻", "ωB97M-V": 0.68, "PBE0-D3(BJ)": 0.57, "r²SCAN-D4": 0.48, "B2GP-PLYP-D3(BJ)": 0.63, "CCSD(T)": 0.65}], "agreement": {"margin": 0.05, "all methods": {"on_each_member's_sign": {"agree": 4, "disagree": 0}, "on_each_pair's_order": {"agree": 3, "disagree": 0, "too_close_to_tell": 3}}, "PBE0-D3(BJ) against ωB97M-V": {"on_each_member's_sign": {"agree": 4, "disagree": 0}, "on_each_pair's_order": {"agree": 4, "disagree": 0, "too_close_to_tell": 2}, "mean_difference": 0.06, "mean_absolute_difference_as_percent_of_the_mean_size": 18.7, "mean_absolute_difference_in_changes_between_members_as_percent_of_their_mean_size": 25.3}, "r²SCAN-D4 against ωB97M-V": {"on_each_member's_sign": {"agree": 4, "disagree": 0}, "on_each_pair's_order": {"agree": 3, "disagree": 0, "too_close_to_tell": 3}, "mean_difference": 0.0475, "mean_absolute_difference_as_percent_of_the_mean_size": 24.4, "mean_absolute_difference_in_changes_between_members_as_percent_of_their_mean_size": 33.9}, "B2GP-PLYP-D3(BJ) against ωB97M-V": {"on_each_member's_sign": {"agree": 4, "disagree": 0}, "on_each_pair's_order": {"agree": 5, "disagree": 0, "too_close_to_tell": 1}, "mean_difference": 0.02, "mean_absolute_difference_as_percent_of_the_mean_size": 12.0, "mean_absolute_difference_in_changes_between_members_as_percent_of_their_mean_size": 14.5}, "CCSD(T) against ωB97M-V": {"on_each_member's_sign": {"agree": 4, "disagree": 0}, "on_each_pair's_order": {"agree": 5, "disagree": 0, "too_close_to_tell": 1}, "mean_difference": -0.0325, "mean_absolute_difference_as_percent_of_the_mean_size": 10.4, "mean_absolute_difference_in_changes_between_members_as_percent_of_their_mean_size": 10.6}}}, {"quantity": "the threshold at 0 K of dissociative ionisation, in eV", "methods_and_checks": ["A threshold is the least energy that an electron has to bring for the parts at rest, with no barrier or resonance calculated, and a negative one means that the step gives out energy. Single points in PySCF, in a triple-zeta basis with diffuse functions (quadruple zeta for CCSD(T)), on ωB97X-D3(BJ) structures, with a shared spin–orbit shift and, unless the value is vertical, zero-point energy. A member may never have been made. Each ion has the lowest form that any start reached. Other isomers weren't searched for, and may lie lower. The check that follows covers only the members that are marked as within it. On 16 measured thresholds of dissociative ionisation (of halomethanes, three hydrides and three carbonyls), ωB97M-V is off by a mean of 0.25 eV (2.1%), which passes the limit of 3% that was set beforehand, as do its trends."], "members": [{"member": "e⁻ + SiBr → Si⁺ + Br + 2 e⁻", "ωB97M-V": 11.62, "PBE0-D3(BJ)": 12.0, "r²SCAN-D4": 12.14, "B2GP-PLYP-D3(BJ)": 11.7, "CCSD(T)": 11.78}, {"member": "e⁻ + SiClBr → SiCl⁺ + Br + 2 e⁻", "ωB97M-V": 10.87, "PBE0-D3(BJ)": 11.18, "r²SCAN-D4": 11.26, "B2GP-PLYP-D3(BJ)": 10.97, "CCSD(T)": 10.98}, {"member": "e⁻ + SiCl2Br → SiCl2⁺ + Br + 2 e⁻", "ωB97M-V": 11.56, "PBE0-D3(BJ)": 11.79, "r²SCAN-D4": 11.81, "B2GP-PLYP-D3(BJ)": 11.67, "CCSD(T)": 11.69}, {"member": "e⁻ + SiCl3Br → SiCl3⁺ + Br + 2 e⁻", "ωB97M-V": 11.66, "PBE0-D3(BJ)": 11.79, "r²SCAN-D4": 11.79, "B2GP-PLYP-D3(BJ)": 11.7, "CCSD(T)": 11.74}], "agreement": {"margin": 0.05, "all methods": {"on_each_member's_sign": {"agree": 4, "disagree": 0}, "on_each_pair's_order": {"agree": 3, "disagree": 0, "too_close_to_tell": 3}}, "PBE0-D3(BJ) against ωB97M-V": {"on_each_member's_sign": {"agree": 4, "disagree": 0}, "on_each_pair's_order": {"agree": 4, "disagree": 0, "too_close_to_tell": 2}, "mean_difference": 0.262, "mean_absolute_difference_as_percent_of_the_mean_size": 2.3, "mean_absolute_difference_in_changes_between_members_as_percent_of_their_mean_size": 34.2}, "r²SCAN-D4 against ωB97M-V": {"on_each_member's_sign": {"agree": 4, "disagree": 0}, "on_each_pair's_order": {"agree": 4, "disagree": 0, "too_close_to_tell": 2}, "mean_difference": 0.323, "mean_absolute_difference_as_percent_of_the_mean_size": 2.8, "mean_absolute_difference_in_changes_between_members_as_percent_of_their_mean_size": 53.9}, "B2GP-PLYP-D3(BJ) against ωB97M-V": {"on_each_member's_sign": {"agree": 4, "disagree": 0}, "on_each_pair's_order": {"agree": 3, "disagree": 0, "too_close_to_tell": 3}, "mean_difference": 0.0825, "mean_absolute_difference_as_percent_of_the_mean_size": 0.7, "mean_absolute_difference_in_changes_between_members_as_percent_of_their_mean_size": 9.5}, "CCSD(T) against ωB97M-V": {"on_each_member's_sign": {"agree": 4, "disagree": 0}, "on_each_pair's_order": {"agree": 4, "disagree": 0, "too_close_to_tell": 2}, "mean_difference": 0.12, "mean_absolute_difference_as_percent_of_the_mean_size": 1.1, "mean_absolute_difference_in_changes_between_members_as_percent_of_their_mean_size": 10.7}}}, {"quantity": "the threshold at 0 K of dissociative attachment, with the electron on what remains, in eV", "methods_and_checks": ["A threshold is the least energy that an electron has to bring for the parts at rest, with no barrier or resonance calculated, and a negative one means that the step gives out energy. Single points in PySCF, in a triple-zeta basis with diffuse functions (quadruple zeta for CCSD(T)), on ωB97X-D3(BJ) structures, with a shared spin–orbit shift and, unless the value is vertical, zero-point energy. A member may never have been made. Each ion has the lowest form that any start reached. Other isomers weren't searched for, and may lie lower. Thresholds of attachment aren't checked against measurements."], "members": [{"member": "e⁻ + SiBr → Si⁻ + Br", "ωB97M-V": 2.45, "PBE0-D3(BJ)": 2.36, "r²SCAN-D4": 2.32, "B2GP-PLYP-D3(BJ)": 2.45, "CCSD(T)": 2.26}, {"member": "e⁻ + SiClBr → SiCl⁻ + Br", "ωB97M-V": 2.64, "PBE0-D3(BJ)": 2.43, "r²SCAN-D4": 2.41, "B2GP-PLYP-D3(BJ)": 2.53, "CCSD(T)": 2.46}, {"member": "e⁻ + SiCl2Br → SiCl2⁻ + Br", "ωB97M-V": 0.86, "PBE0-D3(BJ)": 1.03, "r²SCAN-D4": 1.13, "B2GP-PLYP-D3(BJ)": 1.0, "CCSD(T)": 0.9}, {"member": "e⁻ + SiCl3Br → SiCl3⁻ + Br", "ωB97M-V": 0.88, "PBE0-D3(BJ)": 1.04, "r²SCAN-D4": 1.12, "B2GP-PLYP-D3(BJ)": 1.02, "CCSD(T)": 1.0}], "agreement": {"margin": 0.05, "all methods": {"on_each_member's_sign": {"agree": 4, "disagree": 0}, "on_each_pair's_order": {"agree": 5, "disagree": 0, "too_close_to_tell": 1}}, "PBE0-D3(BJ) against ωB97M-V": {"on_each_member's_sign": {"agree": 4, "disagree": 0}, "on_each_pair's_order": {"agree": 5, "disagree": 0, "too_close_to_tell": 1}, "mean_difference": 0.0075, "mean_absolute_difference_as_percent_of_the_mean_size": 9.2, "mean_absolute_difference_in_changes_between_members_as_percent_of_their_mean_size": 20.1}, "r²SCAN-D4 against ωB97M-V": {"on_each_member's_sign": {"agree": 4, "disagree": 0}, "on_each_pair's_order": {"agree": 5, "disagree": 0, "too_close_to_tell": 1}, "mean_difference": 0.0375, "mean_absolute_difference_as_percent_of_the_mean_size": 12.7, "mean_absolute_difference_in_changes_between_members_as_percent_of_their_mean_size": 27.1}, "B2GP-PLYP-D3(BJ) against ωB97M-V": {"on_each_member's_sign": {"agree": 4, "disagree": 0}, "on_each_pair's_order": {"agree": 5, "disagree": 0, "too_close_to_tell": 1}, "mean_difference": 0.0425, "mean_absolute_difference_as_percent_of_the_mean_size": 5.7, "mean_absolute_difference_in_changes_between_members_as_percent_of_their_mean_size": 12.9}, "CCSD(T) against ωB97M-V": {"on_each_member's_sign": {"agree": 4, "disagree": 0}, "on_each_pair's_order": {"agree": 5, "disagree": 0, "too_close_to_tell": 1}, "mean_difference": -0.0525, "mean_absolute_difference_as_percent_of_the_mean_size": 7.8, "mean_absolute_difference_in_changes_between_members_as_percent_of_their_mean_size": 16.6}}}]}